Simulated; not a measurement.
{"formula": "PdAsS", "space_group": "P2_13", "property": "pair of antisites", "of": {"defect": "As and Pd on each other's sites", "charge": 0}, "method": {"name": "r²SCAN supercell, relaxed in a fixed cell", "program": "dft", "known_error": "It wasn't checked against measurement; in seven tests a larger cell changed it by up to 0.34 eV, and may change it by more where the two atoms aren't neighbours or leave their sites."}, "notes": ["Two nearby atoms of unlike elements, from among As and Pd, were exchanged in a supercell of 48 atoms that repeats every 10.4 Å, and all atoms were relaxed in the fixed cell."], "structure": {"cell": {"a": 5.992}, "sites": [["Pd", "4a", 0.2491, 0.2491, 0.2491], ["As", "4a", 0.6381, 0.6381, 0.6381], ["S", "4a", 0.8563, 0.8563, 0.8563]], "relaxed_in": "r²SCAN", "starting_structure": "a measured one from the Crystallography Open Database"}, "values": {"energy_to_exchange_two_nearby_atoms_eV": 2.6}, "ground_state": {"method": "r²SCAN", "program": "dft", "energy_above_hull_meV_per_atom": 0, "magnetic_order": "none"}, "notes_on_the_results": {"notes": ["The pair is As–Pd (2.51 Å), whose exchange takes 2.60 eV.", "The mean distance to the atoms that were nearest to each site goes from 2.45 to 2.49 Å with Pd on As's site and from 2.52 to 2.61 Å with As on Pd's site.", "A learned potential (PET-OMat) gave DFT its first guess, and found no other low minimum by pushing the atoms around this pair, leaving aside any in which it goes back."]}, "run_times": {"this_property": ["The learned potential PET-OMat, relaxations of a supercell with an antisite pair (48 atoms, 1 defect position): 26 s on 16 vCPUs (AMD EPYC).", "r²SCAN relaxation in a fixed cell, 2 runs (48 atoms, 3×3×3 k-mesh): 5.6 min (4 steps) and 9.6 min (5 steps) on 16 vCPUs (Intel Xeon).", "r²SCAN single point, 3 runs (48 atoms): from 5.3 min (3×3×3 k-mesh, spin-polarised) to 27 min (6×6×6 k-mesh) on 16 vCPUs, summing to 40 min.", "r²SCAN single point, 2 runs (12 atoms): 11 s (108 k-points) and 44 s (864 k-points) on 4 vCPUs (Intel Xeon).", "Together these used 15 vCPU-hours.", "Its runs, timed or not, include those on the perfect crystal."]}}